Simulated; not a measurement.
{"material": "amorphous As₁₅Se₈₅", "family": "selector and phase-change alloys", "design": {"base": "Se", "second": "As", "second_percent": 15, "third": null, "third_percent": 0, "fourth": null, "fourth_percent": 0}, "nominal_atomic_percent": {"As": 15.0, "Se": 85.0}, "method": "One cell of this glass, which learned potentials quenched from the melt and DFT then relaxed. One cell's values scatter about the glass's. The melts were cooled under a load, which was chosen to bring six trial glasses near their measured densities. So fast a quench leaves more disorder than a real glass has, and the composition may really crystallise or unmix. The cells were relaxed in r²SCAN+rVV10 at one k-point, without spin, first by VASP and then more tightly by our DFT code, which moved this cell's atoms by up to 2.60 Å. The density, the neighbours, the spectrum and HSE06's levels are our DFT code's, of the cells as it left them. The moduli, the formation energy and any dielectric constant are VASP's, of the cells as VASP had left them. A cell counts as relaxed if no force is over 0.15 eV/Å. A learned potential proposes how the ions follow a strain or a field, and directions in which it slides are pinned. That can leave one cell's modulus a fifth too high. The moduli are Voigt's averages, an upper bound. Neighbours are counted within 0.4 Å of the sum of their covalent radii but not across four-membered rings, and their means are over the atoms. The mean bond length averages each kind of bond's median. The formation energy is from the elements' crystals and molecules, whose runs had their own cutoff and k-meshes, with no correction. The electrons' responses are plain r²SCAN's. The spectrum is our DFT code's, of independent electrons on a 2×2×2 mesh, with the empty bands raised by HSE06's shift. Tauc's line is fitted where α is 100,000 to 400,000 per cm. The index is at 1550 nm, from that spectrum alone. The index leaves out the defects' absorption, below the Tauc gap or under 0.25 eV in r²SCAN. From that cut up to the foot of the range of Tauc's fit, or to 0.2 eV above the cut if that is higher, ε₂ is capped by a curve of Tauc's form, (1 − cut/E)², which is scaled to meet the spectrum there, so that ε₂ falls to zero with no step. That shape is a choice. The cut, and the share of ε₂ that the cap keeps, are the whole glass's. A nearly gapless cell's index can be a fifth from the others'.", "check_against_measurements": {"summary": "Against measurements on chalcogenide films and glasses, this method's mean error, and its root-mean-square error in a change, were: density 3% low and 4% (32 cases, and 1 with no value); Young's modulus 14% low and 20% (32 cases); index 7% high and 11% (18 cases); dielectric constant κ 4% high and 24% (8 cases, and 2 with no value); Tauc gap 22% low and 29% (27 cases). Over amorphous materials of all sorts, they were 1% high and 2% for 50 bond lengths, and 1% high and 13% for 53 coordination numbers. Between like materials the Tauc gap did no better than predicting no change. There were too few cases to judge dielectric constant κ. No formation energy or thermal conductivity was compared. The check didn't have the cap on the spectrum, or our DFT code's relaxation, spectra and levels, so the errors with those are untested.", "properties": {"density": {"bar": "met", "least_change_taken_as_resolved": "10%"}, "Young's modulus": {"bar": "missed, with an error in a change of 20%, against a bar of 13% and 44% for predicting no change", "least_change_taken_as_resolved": "22%"}, "refractive index": {"bar": "missed, with an error in a change of 11%, against a bar of 3.5% and 22% for predicting no change", "least_change_taken_as_resolved": "13%"}, "mean bond length": {"bar": "missed, with an error in a change of 2.7% among films, against a bar of 2% and 22% for predicting no change", "least_change_taken_as_resolved": "4%"}, "mean coordination number": {"bar": "missed, with an error in a change of 13% (15% among films), against a bar of 10% and 69% for predicting no change", "least_change_taken_as_resolved": "17%"}}, "failed": {"Tauc gap, between like materials": "an error in a change of 29%, against a bar of 9% and 24% for predicting no change"}}, "atoms_in_the_cell": {"As": 14, "Se": 83}, "density_g_per_cm3": 4.214, "youngs_modulus_gpa": null, "mean_coordination": 2.144, "mean_bond_length_angstrom": 2.383, "formation_energy_ev_per_atom": 0.057, "refractive_index": 2.64, "tauc_gap_ev": null, "bulk_modulus_gpa": null, "shear_modulus_gpa": null, "hse06_gap_between_levels_at_gamma_ev": 1.873, "failures": ["It gave no response to a field. As VASP had left it, its gap in r²SCAN is under 0.25 eV, which is too narrow for a finite field."], "structure_from_the_learned_potential": {"cubic_cell_side_angstrom": 14.216, "positions_angstrom": {"As": [[7.108, 4.429, 1.81], [6.719, 7.57, 12.662], [3.17, 0.317, 4.43], [12.397, 9.301, 12.146], [1.846, 8.387, 1.961], [4.802, 4.706, 13.488], [4.245, 3.917, 3.992], [1.75, 10.872, 8.287], [6.14, 7.349, 2.803], [11.187, 11.454, 6.441], [2.158, 11.03, 12.026], [5.046, 10.999, 9.982], [1.893, 5.015, 7.893], [3.38, 0.46, 11.452]], "Se": [[8.842, 3.933, 3.404], [7.081, 4.534, 12.53], [0.757, 12.277, 6.554], [7.343, 6.385, 4.66], [2.959, 10.35, 1.049], [9.338, 7.751, 4.719], [6.768, 9.917, 13.104], [9.011, 8.573, 1.417], [0.79, 6.114, 6.089], [10.511, 12.591, 4.452], [12.711, 13.359, 9.171], [7.732, 12.705, 7.58], [3.922, 12.615, 12.675], [5.412, 9.424, 3.896], [10.596, 1.544, 12.348], [5.376, 2.79, 2.188], [3.112, 7.074, 8.248], [5.164, 1.549, 12.663], [2.653, 0.152, 8.147], [13.535, 14.128, 3.877], [4.912, 6.491, 6.847], [5.162, 10.683, 1.972], [0.435, 4.053, 11.132], [0.642, 13.971, 1.832], [11.425, 8.5, 1.134], [12.882, 0.974, 12.38], [4.703, 0.432, 9.296], [10.667, 1.305, 6.799], [8.543, 11.37, 3.824], [0.032, 5.544, 9.291], [7.784, 13.092, 2.492], [1.982, 4.571, 1.084], [13.537, 1.134, 10.155], [10.645, 3.718, 11.486], [5.681, 3.397, 8.512], [1.976, 3.603, 3.248], [11.817, 5.323, 4.799], [7.594, 13.352, 11.346], [7.185, 10.199, 10.817], [8.517, 6.831, 14.103], [7.994, 3.126, 0.012], [0.22, 11.78, 1.095], [12.24, 11.71, 12.314], [12.962, 2.119, 3.382], [0.176, 8.653, 0.398], [13.946, 9.547, 8.526], [4.067, 6.258, 3.353], [12.128, 11.831, 0.432], [3.544, 9.385, 10.923], [11.091, 3.471, 7.744], [10.593, 9.296, 10.577], [9.458, 7.837, 7.058], [13.625, 4.218, 5.695], [13.092, 5.661, 2.757], [6.704, 1.893, 5.116], [11.407, 6.716, 8.0], [2.618, 1.672, 6.346], [0.101, 8.836, 10.743], [5.713, 11.825, 6.698], [7.042, 1.475, 11.21], [9.048, 10.722, 7.375], [10.392, 7.0, 10.086], [2.418, 1.011, 14.056], [7.072, 12.963, 13.536], [1.406, 12.407, 10.127], [11.892, 9.338, 5.434], [9.468, 1.805, 2.571], [0.971, 2.826, 14.093], [9.481, 3.641, 9.436], [9.13, 13.064, 0.534], [5.553, 14.058, 4.795], [2.519, 12.219, 4.981], [13.241, 10.36, 3.749], [3.709, 5.507, 11.519], [11.54, 2.07, 1.515], [7.3, 2.1, 7.369], [11.606, 6.135, 1.097], [4.783, 7.096, 14.013], [6.494, 5.602, 8.314], [2.668, 3.571, 10.655], [5.51, 9.819, 7.933], [1.025, 9.246, 4.152], [10.526, 14.119, 8.643]]}}, "structure_relaxed_by_dft": {"cubic_cell_side_angstrom": 14.417, "positions_angstrom": {"As": [[7.616, 4.559, 1.717], [6.982, 6.911, 12.36], [2.522, 1.146, 5.433], [11.622, 9.798, 11.912], [1.725, 9.061, 3.273], [4.714, 4.353, 13.514], [4.325, 4.633, 3.856], [1.135, 11.323, 8.514], [6.784, 7.599, 2.823], [10.61, 12.33, 5.972], [1.847, 10.33, 12.019], [4.421, 10.504, 9.614], [2.288, 5.048, 8.284], [3.574, 13.785, 12.237]], "Se": [[9.155, 3.691, 3.429], [6.871, 3.607, 12.685], [0.087, 13.204, 7.307], [7.856, 6.897, 4.887], [3.052, 11.088, 3.213], [10.172, 7.11, 4.395], [6.878, 9.296, 12.235], [9.449, 8.115, 0.843], [1.509, 5.353, 6.021], [9.227, 14.17, 5.285], [12.498, 13.493, 9.768], [7.421, 12.343, 7.955], [3.899, 11.444, 12.789], [6.558, 9.902, 3.519], [10.761, 1.747, 12.759], [5.458, 3.424, 2.102], [3.66, 7.046, 7.909], [5.397, 14.352, 13.746], [2.684, 14.298, 9.039], [0.404, 14.147, 1.9], [5.427, 5.877, 6.917], [4.987, 10.699, 1.949], [0.495, 4.729, 11.423], [2.48, 0.742, 1.524], [11.795, 8.042, 0.748], [13.013, 1.092, 12.902], [4.785, 14.27, 10.202], [11.325, 1.542, 7.215], [7.713, 13.015, 3.893], [0.272, 5.816, 9.239], [7.768, 14.229, 1.918], [2.058, 5.423, 0.846], [13.662, 0.924, 10.665], [10.879, 3.931, 11.917], [6.087, 2.963, 9.008], [2.028, 4.729, 3.102], [12.408, 5.02, 5.315], [8.023, 12.511, 11.761], [6.459, 9.255, 9.909], [9.031, 6.484, 13.573], [8.101, 2.829, 0.14], [0.501, 11.207, 0.458], [12.18, 12.039, 12.648], [13.757, 1.253, 3.335], [0.86, 8.955, 1.013], [13.553, 9.892, 8.52], [4.549, 7.018, 3.482], [12.581, 11.541, 0.499], [2.775, 8.906, 10.311], [11.95, 3.558, 8.348], [10.268, 10.376, 10.027], [11.047, 8.564, 6.016], [14.305, 3.657, 5.775], [13.245, 6.373, 3.579], [6.221, 2.05, 5.304], [11.242, 7.306, 8.009], [2.663, 1.828, 7.721], [13.556, 8.95, 10.649], [5.421, 12.169, 6.768], [7.241, 0.208, 12.327], [8.869, 10.848, 6.88], [9.637, 8.174, 9.475], [2.17, 1.888, 13.892], [8.593, 11.56, 13.896], [0.986, 12.219, 10.752], [10.987, 11.211, 3.846], [10.28, 1.91, 2.388], [0.737, 3.695, 14.404], [10.087, 3.978, 9.712], [9.554, 13.318, 0.635], [4.73, 0.302, 4.818], [1.658, 13.278, 5.531], [13.26, 11.787, 3.823], [4.157, 4.753, 11.153], [12.5, 2.636, 1.901], [7.187, 1.637, 7.411], [12.369, 5.859, 1.419], [5.275, 6.659, 14.036], [6.883, 5.142, 8.591], [2.281, 3.314, 11.017], [4.675, 9.962, 7.271], [0.063, 9.986, 4.784], [10.568, 0.153, 8.914]]}}, "structure_as_vasp_had_left_it": {"cubic_cell_side_angstrom": 14.425, "positions_angstrom": {"As": [[7.108, 4.525, 1.782], [7.4, 7.004, 12.665], [2.805, 0.737, 4.923], [12.547, 9.777, 12.233], [1.656, 8.625, 2.127], [4.887, 4.443, 13.275], [4.048, 4.359, 3.815], [1.766, 11.192, 8.527], [6.544, 7.464, 2.769], [11.245, 11.695, 6.521], [2.104, 11.174, 12.261], [5.215, 10.993, 10.321], [2.158, 5.251, 8.182], [3.612, 0.208, 12.014]], "Se": [[8.715, 4.007, 3.532], [7.246, 4.059, 12.668], [0.647, 12.604, 6.871], [7.517, 6.558, 4.761], [3.021, 10.605, 1.544], [9.596, 7.909, 4.885], [7.624, 9.404, 12.959], [9.166, 8.306, 1.372], [1.289, 5.329, 5.885], [10.67, 12.835, 4.503], [12.787, 13.723, 9.264], [7.799, 12.989, 7.526], [3.961, 12.526, 13.111], [6.157, 9.777, 3.457], [10.658, 1.559, 12.378], [5.162, 3.075, 2.123], [3.065, 7.496, 8.041], [5.547, 1.023, 13.236], [3.434, 14.171, 8.238], [13.826, 0.433, 3.98], [4.89, 6.712, 6.756], [5.262, 10.102, 1.288], [0.577, 4.189, 11.29], [0.693, 14.332, 2.04], [11.595, 8.553, 1.196], [12.962, 1.111, 12.498], [5.003, 0.51, 9.668], [10.723, 1.403, 6.903], [8.864, 11.436, 3.7], [0.049, 5.409, 9.234], [7.839, 13.142, 2.503], [2.037, 4.703, 0.626], [13.645, 1.258, 10.26], [10.581, 3.776, 11.602], [5.794, 3.585, 8.561], [1.78, 4.291, 2.924], [12.123, 5.469, 5.429], [7.938, 13.181, 11.457], [7.178, 9.636, 10.647], [8.975, 6.399, 14.417], [7.97, 2.906, 0.209], [0.09, 12.133, 1.336], [12.709, 12.194, 12.469], [12.816, 2.408, 3.21], [0.03, 9.179, 0.588], [14.197, 9.806, 8.715], [4.243, 6.689, 3.106], [12.355, 12.292, 0.364], [3.498, 9.537, 11.162], [11.161, 3.505, 7.952], [10.897, 9.993, 10.531], [9.539, 8.036, 7.224], [13.898, 3.877, 5.812], [13.239, 6.76, 3.823], [6.412, 2.089, 5.048], [11.452, 6.98, 8.32], [2.482, 1.62, 7.125], [0.013, 8.988, 10.894], [5.756, 12.031, 6.792], [7.285, 1.145, 11.684], [9.098, 10.968, 7.453], [10.451, 7.681, 10.314], [2.267, 0.898, 14.126], [7.425, 12.432, 13.532], [1.464, 12.694, 10.432], [11.965, 9.535, 5.579], [9.238, 1.75, 3.005], [0.98, 2.858, 14.065], [9.444, 3.701, 9.545], [9.096, 13.408, 0.536], [5.148, 0.1, 4.906], [2.195, 12.731, 5.121], [13.337, 10.683, 3.973], [4.086, 4.931, 11.038], [11.17, 1.828, 1.655], [7.242, 2.244, 7.256], [12.254, 6.379, 1.717], [5.249, 6.782, 13.766], [6.477, 5.82, 8.25], [2.57, 3.144, 10.716], [5.516, 10.071, 8.061], [0.97, 9.662, 4.316], [10.588, 14.407, 8.738]]}}, "notes_on_the_results": {"why_null": "Values of tauc_gap_ev that aren't known to be sound are left out. Values of youngs_modulus_gpa, bulk_modulus_gpa and shear_modulus_gpa that aren't known to be sound are left out."}, "run_times": ["melt and quench on a learned NEP in LAMMPS, and an anneal on PET-MAD-S 1.6, 6 runs (97 to 104 atoms): 1,204 to 1,618 s each on 4 vCPUs (AMD EPYC).", "r²SCAN+rVV10 relaxation in our DFT code, 6 runs (97 to 104 atoms): 101 to 663 s each on 8 vCPUs (AMD EPYC).", "r²SCAN optical spectrum and HSE06 levels in our DFT code, 6 runs (97 to 104 atoms): 113 to 352 s each on 16 vCPUs (AMD EPYC, Intel Xeon)."]}